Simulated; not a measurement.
{"formula": "Na4Co3PaO8", "space_group": "C2/m", "property": "orbital make-up of the electronic states", "method": {"name": "r²SCAN+U (U = 2.3 eV on Co), with Löwdin's projections of the states", "program": "our DFT code", "known_error": "In our tests on eleven compounds of Cr to Ni, VASP's U, which acts on other orbitals than our DFT code's, gave the d states 1 to 9 points more of the valence edge, in one made the lowest empty state another band's, and moved the d states' centre up by up to 0.4 eV and the anion's p down by up to 0.6 in the five where those were compared, while another choice of orbitals often changes a share by 10 to 60% of itself."}, "notes": ["Our DFT code projects the states on free atoms' orbitals, made orthogonal by Löwdin's method, and our own script averages over energy, so counts and shares are approximate.", "A shell's centre is the mean energy of the middle 80% of its filled states, over all its element's atoms, and its marks are the means around their 10% and 90% points. Its count includes its share of the bonds, so a formally empty shell has one too.", "What a shell has below the lowest energy that is counted, as in the 2s bands of N, O and F, is left out, so its count can be short.", "Energies are from the valence-band top, and states are counted down to −12 eV. A shell may have gaps between its marks, so its centre is a mean and needn't be a level. Weight in a distant band can pull a mark far out, and the centre too.", "The U lowers the filled states of the shell that it acts on and raises the empty ones, so these figures depend on its size.", "In reality the 5f states of Pa are much changed by spin–orbit coupling and by correlation, which are left out, so their figures are only a rough guide.", "The shares of the highest filled and the lowest empty state are means over any states that are degenerate with them. Those within 0.3 eV can differ, since a flatter band nearby can outweigh that state.", "The rest of the states lies in shells that aren't named, such as most elements' outer s, or in no orbital, as between the atoms. Most metals' empty p shells aren't projected on, so their neighbours' counts and shares take in part of that weight.", "The d shell of Pa is wide enough to take in part of the neighbours' states, so its weight in the filled states can be too high.", "The remaining notes are on the crystal's structure and ground state.", "Few compounds of Pa have been made, so a missing competing phase is likelier than usual.", "In our tests on oxides, the gap in r²SCAN with a U missed measured ones by 0.5 eV on average, and was about as often too wide as too narrow.", "r²SCAN+U can choose the wrong magnetic order, or give one to a crystal that really has none.", "With a U, an order of the d orbitals can distort a crystal far more than it really does."], "caution": "The crystal's structure or ground state is in some doubt; see the notes after the results.", "structure": {"cell": {"a": 10.809, "b": 6.322, "c": 6.545, "beta": 123.57}, "sites": [["Na", "2a", 0, 0, 0], ["Na", "2b", 0, 0.5, 0], ["Na", "4e", 0.25, 0.25, 0], ["Co", "2c", 0, 0, 0.5], ["Co", "4f", 0.25, 0.25, 0.5], ["Pa", "2d", 0, 0.5, 0.5], ["O", "4i", 0.2105, 0, 0.6786], ["O", "4i", 0.259, 0, 0.2844], ["O", "8j", 0.0081, 0.2513, 0.2771]], "relaxed_in": "r²SCAN+U (U = 2.3 eV on Co)", "starting_structure": "a calculated one from the Alexandria database"}, "values": {"filled_shells": {"Co 3d": {"electrons_per_atom": 7.1, "centre_eV": -3.5, "lower_mark_eV": -6.4, "upper_mark_eV": -0.7}, "Pa 6d": {"electrons_per_atom": 1.7, "centre_eV": -4.12, "lower_mark_eV": -5.4, "upper_mark_eV": -2.4}, "Pa 5f": {"electrons_per_atom": 1.6, "centre_eV": -2.27, "lower_mark_eV": -4.1, "upper_mark_eV": -0.8}, "O 2p": {"electrons_per_atom": 5.0, "centre_eV": -2.72, "lower_mark_eV": -4.8, "upper_mark_eV": -0.9}}, "shares_within_0.3_eV_of_the_valence_band_top_percent": {"O 2p": 71, "Co 3d": 25, "Pa 5f": 1, "the rest": 3}, "shares_within_0.3_eV_of_the_conduction_band_bottom_percent": {"Co 3d": 80, "O 2p": 18, "the rest": 2}, "shares_of_the_highest_filled_state_percent": {"O 2p": 77, "Co 3d": 20, "Pa 5f": 1, "the rest": 2}, "shares_of_the_lowest_empty_state_percent": {"Co 3d": 82, "O 2p": 15, "the rest": 2}, "other_spins_edge_below_the_valence_band_top_eV": 0.31, "other_spins_edge_above_the_conduction_band_bottom_eV": 1.89, "top_and_bottom_have_opposite_spins": false}, "ground_state": {"method": "r²SCAN+U", "program": "our DFT code", "energy_above_hull_meV_per_atom": 54, "magnetic_order": "ferrimagnetic", "kind_of_order_is_decided_in_this_method": false}, "notes_on_the_results": {"notes": ["The remaining notes are on the crystal's structure and ground state.", "The crystal's relaxation began in space group R-3m with 16 atoms in the primitive cell, and didn't keep that symmetry.", "Against the structure on which the magnetic orders were first compared, the lowest one's relaxation strains the crystal by up to 1.0% and shifts atoms by up to 0.17 Å.", "The electrons with a U may settle in several states, and this is the lowest that a search found in this cell."]}, "run_times": {"this_property": ["Our DFT code, r²SCAN+U single point with density of states (16 atoms, 5×5×5 k-mesh, 1,210-point k-mesh for the density of states, spin-polarised): 67 s on 16 vCPUs (AMD EPYC)."]}}